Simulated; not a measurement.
{"formula": "Ta2V3Pt", "space_group": "P6_3/mmc", "property": "optical response and colour of a metal", "method": {"name": "r²SCAN", "program": "dft", "known_error": "In our tests on 21 metals, its reflectance near 633 nm missed the measured one by 4 percentage points in the median, but by 19 to 28 in copper, TiN and AuAl₂, and in an earlier test by 38 in VN."}, "notes": ["The spectrum is that of independent particles, without local fields or spin–orbit coupling. The free electrons' damping isn't calculated, but taken as 0.1 eV. The transitions between bands are smeared by 0.1 eV, and their lifetimes, which would smooth peaks and dips, are left out.", "A reflectance is a flat surface's at normal incidence, and the colour is that of its mirror reflection in daylight. They and ε are means over polarisations. The film is free-standing and has that mean ε, and the sunlight is AM1.5G. The sphere is far smaller than the wavelength, and a value for a range is a mean over photon energy.", "The lowest plasmon is taken as the first energy at which ε₁ rises through zero with an ε₂ under 2, or under 5 if that zero is sharp. The strongest peak of energy loss can lie far higher. Over 8 eV ε₁ often grazes zero, so the plasmon can be many eV wide, and another zero could have counted. Its energy hasn't been tested against measurement."], "values": {"unscreened_plasma_energy_of_free_electrons_eV": 3.17, "least_unscreened_plasma_energy_over_polarisations_eV": 2.79, "polarisation_of_plasmon_and_onset": "along c", "lowest_plasmon_eV": 8.76, "interband_onset_eV": null, "reflectance_percent": {"450 nm": 59, "550 nm": 60, "633 nm": 59, "650 nm": 59}, "permittivity_at_633_nm": {"ε1": 2.0, "ε2": 30}, "interband_ε2": {"0.5 eV": 84, "0.75 eV": 56, "1 eV": 48, "1.25 eV": 40, "1.5 eV": 34, "2 eV": 30, "3 eV": 16, "5 eV": 15}, "colour_CIELAB": {"L*": 82, "a*": -1, "b*": 1, "C*": 1}, "sunlight_absorbed_by_an_opaque_piece_percent": 38, "daylight_through_a_10_nm_film_percent": 15, "width_of_hyperbolic_range_eV": 0.0, "absorption_of_a_small_sphere_in_water_um2_per_um3": {"400 to 700 nm": 11, "700 to 1350 nm": 3.7}, "mean_interband_ε2_from_800_to_2500_nm": 50}, "structure": {"cell": {"a": 4.993, "c": 8.416}, "sites": [["Ta", "4f", "1/3", "2/3", 0.0595], ["V", "6h", 0.8254, 0.6508, 0.25], ["Pt", "2a", 0, 0, 0]], "relaxed_in": "r²SCAN", "starting_structure": "a guess, made by putting other elements into another crystal's structure, and relaxing or resizing it with learned potentials"}, "ground_state": {"method": "r²SCAN", "program": "dft", "energy_above_hull_meV_per_atom": 0, "magnetic_order": "none"}, "notes_on_the_results": {"notes": ["The free electrons' plasma energy is 3.17 eV (2.8 across c and 3.8 along c). The plasmon is given for light polarised along c, where the crystal conducts best. That polarisation's ε₁ first rises through zero at 0.85 eV, but with an ε₂ of 43 that is too damped to count as a plasmon. The lowest zero that is sharp, or has little loss, is the plasmon at 8.76 eV.", "For light polarised along c, the ε₂ of the transitions between bands is already over 1 at 0.3 eV, the lowest energy that is looked at, so no onset is given. A clear window, in which it stays under 1 just above the plasmon, is looked for only where the plasmon lies under 5 eV.", "At 633 nm, by axis, ε is 3.1 + 30i across c and −0.11 + 31i along c.", "The absorption of a small sphere of it in water has no strong, clear peak between 0.5 and 5 eV, but rises to 35 μm² per μm³ by 5 eV. The sphere's plasmon needs ε₁ near −3.5 and a small ε₂.", "From 3.11 eV to 3.69 eV, ε₁ is negative for one polarisation and positive for another, and that is the widest of several such stretches. But to count as hyperbolic it has to be larger in size than ε₂ in both, and no such range is 0.05 eV wide. Within that stretch it comes nearest at 3.48 eV, where ε is 0.87 + 16i across c and −2.9 + 13i along c."]}, "run_times": {"this_property": ["r²SCAN single point with independent-particle optics (12 atoms, 405 k-points, 200 bands, k·p interpolation between the k-points): 1.8 min on 4 vCPUs (AMD EPYC)."]}}